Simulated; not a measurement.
{"formula": "WMoSe4", "space_group": "P-6m2", "property": "barrier to an atom's migration", "of": {"atom": "Se", "mechanism": "interstitial", "path": "the easiest"}, "method": {"name": "r²SCAN+rVV10 in a supercell, on paths from nudged elastic bands in the learned potential PET-MAD", "program": "The DFT code, with UPET 0.3.1 and ASE 3.30 for the paths", "known_error": "For insulators' own interstitials we have compared only four barriers with measurements, and plain r²SCAN was 0.2 to 0.4 eV too low for F in three fluorites, and 0.06 for Ag in AgBr."}, "notes": ["The barrier is the least energy, above the lowest form of one isolated interstitial, at which the hops that were found join into an endless path. The energy to make the interstitial, its binding to other defects, and zero-point motion are left out.", "The supercell has 48 atoms and repeats every 8.7 Å, with the crystal's lattice held. The supercell is neutral, but its interstitial may pass charge to the crystal's bands, and a real one may be charged.", "The potential's own figures, the hops' lengths and the size corrections come from structures that the learned potential PET-MAD relaxed and DFT didn't. The potential was trained on r²SCAN.", "Each energy has its own size correction, for the strain between the defect and its periodic copies, which the potential finds in a cell of 288 atoms.", "The search follows a limited number of forms and hops, and can miss a lower path.", "Fixed settings of the search for hops, unless a run says otherwise: BFGS relaxes the defect's forms to 0.015 eV/Å or for 150 steps, whichever comes first. Each hop is first relaxed halfway along, in up to 5 of the roomiest ways past the atoms in between. Only hops that may bear on a barrier, and a few more, get a band, by one of those ways. Another way gets one only if its middle lies below that band's top, so a lower way can be missed. A band starts with 5 to 9 images between its ends, and has springs of 1 eV/Å² and the improved tangent. FIRE moves it to 0.3 eV/Å or for 25 steps, and then, with its top image climbing and looser limits for the others, to 0.04 eV/Å or for 80 steps. A band that passes a resting place is split there. A top image that hasn't settled is then moved on its own, by BFGS. A hop is given up if its ends relax to other places, if over 0.12 eV/Å is left on its top image, or if an atom jumps over 2.2 Å between images. In a larger cell BFGS relaxes each form and saddle to 0.01 eV/Å or for 110 steps, with a saddle kept from moving along its band. Any band still running 120 minutes into the search is stopped, and so is any relaxation at 180 minutes.", "Fixed settings of DFT's correction of a hop: it takes up to 10 quasi-Newton steps, which start from the potential's force constants and move no atom over 0.2 Å. They end once the next is predicted to change the energy by under 0.02 eV, or 0.06 after the last that is allowed, and that change is added. A saddle whose first forces reach 0.15 eV/Å (rms) is also tested by a step off it, if any step is left.", "The values leave out spin–orbit coupling."], "caution": "Some of these results are doubtful; see the notes after them.", "values": {"barrier_eV": 0.31, "path_crosses_the_crystal": "in the ab plane", "hops_calculated_in_DFT": [{"between": "form A and form B", "length_Å": 2.02, "direction": "along a", "saddle_above_the_lowest_form_eV": 0.31}], "energy_above_the_lowest_form_eV": {"form B": 0.0, "form A": 0.0}, "neighbours_of_the_moving_atom": {"at_the_limiting_saddle": "1 Se at 2.16 Å", "nearest_other_atom_there": "Se at 2.76 Å", "nearest_Se_there_had_they_not_moved": "1.57 Å"}, "size_correction_in_the_barrier_eV": 0.0, "by_the_learned_potential_alone": {"barrier_eV": 0.29, "energies_along_the_limiting_hop_without_size_correction_eV": [0.0, 0.09, 0.24, 0.29, 0.24, 0.09, 0.01], "limiting_hop_bows_by_Å": 0.4}}, "structure": {"cell": {"a": 3.305, "c": 13.125}, "sites": [["W", "1a", 0, 0, 0], ["Mo", "1d", "1/3", "2/3", 0.5], ["Se", "2h", "1/3", "2/3", 0.1267], ["Se", "2i", "2/3", "1/3", 0.3737]], "relaxed_in": "r²SCAN+rVV10", "starting_structure": "a calculated one from the Open Quantum Materials Database"}, "ground_state": {"method": "r²SCAN+rVV10", "program": "dft", "energy_above_hull_meV_per_atom": 3, "magnetic_order": "none"}, "notes_on_the_results": {"notes": ["As the potential relaxes it, without DFT, the interstitial can rest in several forms. Form A is at (0.54, 0.46, 0.25), with 2 Se at 2.26 to 2.44 Å. Form B, which is 0.01 eV higher, is at (0.54, 0.07, 0.25), with 2 Se at 2.27 to 2.43 Å. Form C, which is 0.62 eV higher, is at (0.00, 0.00, 0.26), with 1 W at 3.58 Å and 6 Se at 2.59 to 2.77 Å.", "The path also needs 1 other kind of hop, with a lower saddle, which this calculation left to the potential.", "The interstitial and the saddle were both started with a spin, and ended with none.", "On the potential's interstitial and saddle, r²SCAN+rVV10 found forces of 0.12 eV/Å (rms). Relaxing them in r²SCAN+rVV10 moved atoms by up to 0.20 Å. That took 1 step for the interstitial and 1 step for the saddle.", "Of 40 candidate hops, the potential has a finished band for 3. With no correction for the cell's size, it has the limiting hop's top at 0.29 eV. The lowest hops that this calculation left to the potential are one from form A to form B, of 1.27 Å along a, with its top at 0.09 eV; one from form B to form B, of 1.30 Å along [110], at 0.10 eV. Those with no finished band include one from form A to form A, in which 2 atoms move, by 3.74 and 3.12 Å, whose roughly relaxed middle lies at 0.57 eV.", "No barrier is given for all three directions, since the search in the learned potential failed to reach the saddle of a hop that may decide the barrier, and a second search, in PET-OMat, gave no sound path either.", "For such a defect a potential can be much farther from DFT than for a simple ion in a salt. To the potential this lattice is squeezed, with a mean pressure of 1.7 GPa, which can shift its own values.", "In the supercell the potential has 0.29 eV for the saddle that limits its own easiest path, and on the same structures, with no atom moved, a second potential, PET-OMat, has 0.36 eV.", "The remaining notes are on the crystal's structure and ground state.", "The crystal's relaxation began in space group Amm2 with 6 atoms in the primitive cell, and ended within 0.03 Å of the higher symmetry of space group P-6m2.", "At its size, the gap in r²SCAN+rVV10 is typically 20 to 40% too narrow, by our tests, and can be under half the real one."]}, "run_times": {"this_property": ["The learned potential PET-MAD, relaxations and nudged elastic bands for an interstitial's hops, then single points of the smaller cell in PET-OMat (49 atoms, at least 3 paths, minima and saddles relaxed again with 289 atoms): 18 min on 16 vCPUs (AMD EPYC).", "The learned potential PET-MAD, finite-difference Hessian to precondition DFT's steps, 3 runs (49 atoms): 27 to 29 s each on 4 vCPUs (Intel Xeon), summing to 84 s.", "r²SCAN+rVV10 single point, 6 runs (49 atoms, 1 k-point, spin-polarised): 50 to 58 s each on 4 vCPUs (AMD EPYC), summing to 5.5 min.", "Together these used 5.3 vCPU-hours."]}}